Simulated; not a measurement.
{"formula": "Y2Fe3Al", "space_group": "P6_3/mmc", "property": "magnetocrystalline anisotropy and orbital moments", "method": {"name": "r²SCAN with spin–orbit coupling, in the projected form, by second variation, summed by tetrahedra, without the spins' canting", "program": "dft", "known_error": "On 20 ferromagnetic metals in our tests, given their measured structures and orders, it had the measured easy direction for 16 and the anisotropy constant within a factor of two for 10, but another order can reverse its sign. r²SCAN has no unique form for spins that can tilt. On 60 random magnets with small cells, in the DFT code but with smearing, older PAW data and coarser k-meshes, the spin–orbit part in its multicollinear form, which we trust less, differed from the projected form's by a median of 21%, and had the other sign for 6."}, "notes": ["In the calculated order, spins are parallel out to 4.58 Å, and opposed in all of the Fe–Fe pairs at 4.61 Å and in 2/5 at 5.29 Å. The real crystal's pattern can be another.", "The anisotropy is for 0 K, and includes the dipolar energy. We haven't tested the orbital moments against measurements.", "The remaining notes are on the crystal's structure and ground state.", "r²SCAN puts the magnetic metals Cr, Fe and Co too low in energy beside many of their compounds, so one that has been made can seem unstable, most of all where that element is among its competing phases.", "r²SCAN can give a metal moments that are too large, or that the real one lacks, and can choose the wrong order."], "structure": {"cell": {"a": 5.292, "c": 8.684}, "sites": [["Y", "4f", "1/3", "2/3", 0.0641], ["Fe", "6h", 0.8312, 0.6624, 0.25], ["Al", "2a", 0, 0, 0]], "relaxed_in": "r²SCAN", "starting_structure": "a guess, made by putting other elements into a known structure and scaling its cell"}, "values": {"anisotropy_constant_MJ_per_m3": 0.39, "anisotropy_energy_meV_per_magnetic_atom": 0.084, "easy_axis": "c", "direction_is_clear_of_the_k_point_error": true, "orbital_moments_μB": {"spins along c": {"Y": -0.004, "Fe": 0.056}, "spins along a": {"Y": -0.006, "Fe": 0.053}}}, "ground_state": {"method": "r²SCAN", "program": "dft", "energy_above_hull_meV_per_atom": 53, "magnetic_order": "antiferromagnetic"}, "notes_on_the_results": {"notes": ["Spin–orbit coupling is added to the collinear state by second variation. In r²SCAN the spin moments within atomic spheres are Y ±0.20, Fe ±2.63 μB.", "The easy axis is c. Spins at right angles to it, along a, cost 0.084 meV per magnetic atom more, so K = 0.385 MJ/m³, to within about 0.023 from the k-points and how they are summed.", "In meV per magnetic atom, the energy along a less that along c is made of +0.166 from spin–orbit coupling in second variation with smearing, +0.001 from removing the smearing and −0.082 from the dipolar fields between the atoms (without a sample's shape). Half the change in each element's spin–orbit energy is Y +0.005, Fe +0.160, Al +0.000. That splits what two elements cause together equally between them, and would add up to the first part if second order were exact.", "Orbital moments are means over a site's atoms, projected on orthogonalised (Löwdin) atomic orbitals, in second variation, and positive where parallel to the atom's spin.", "The dipolar part is summed over the spin density of the run without spin–orbit coupling. It leaves out each atom's field on itself, taking an atom to be all the points that lie nearest to it.", "In its projected form, r²SCAN sees the spin density only along the direction that is being tested, so a tilt of the spins away from that direction has no exchange field. Symmetry lets the spins cant when they lie along some of these directions. The projected form leaves out the energy of that canting, which can exceed the whole anisotropy, and reverse its sign.", "The finest k-mesh has 1,960 points. The directions' energies are summed on it by tetrahedra, which have no smearing but converge more slowly with the k-mesh. The density, the spin and orbital moments and the elements' shares have a Gaussian smearing of 0.1 eV. The PAW data and the cutoff, of 561 eV, are the defaults of the DFT code."]}, "run_times": {"this_property": ["r²SCAN single point (12 atoms, 245 k-points, spin-polarised): 39 s on 4 vCPUs (Intel Xeon).", "NumPy and SciPy, dipolar sum over the spin density: 10 s on 4 vCPUs (Intel Xeon).", "r²SCAN single point with force-theorem magnetic anisotropy, continued from the converged state (12 atoms, 245 k-points, 1,960-point k-mesh for the non-self-consistent bands, spin-polarised): 6.1 min on 4 vCPUs (Intel Xeon).", "Together these used 28 vCPU-minutes."]}}